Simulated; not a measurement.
{"formula": "Mg2HgCdSe4", "space_group": "I-42m", "property": "effective masses", "method": {"name": "r²SCAN+rVV10 without spin–orbit coupling or phonons, as the bare bands' conductivity masses, averaged over each edge's carriers at 300 K", "program": "The DFT code and BoltzTraP2 26.3.1", "known_error": "In our tests against HSE06 with spin–orbit coupling, r²SCAN's mean masses were 8% off for the electrons of 12 semiconductors and 13% off for the holes of nine, which were mostly too light."}, "notes": ["A carrier's mass is the harmonic mean over directions.", "The distance to the next band is the least at one k-point, among the states within 0.1 eV of the edge.", "Spin–orbit coupling on its heavy atoms can change the masses markedly.", "Spin–orbit coupling splits a degenerate valence top, and can make the holes' density-of-states mass lighter.", "The remaining notes are on the crystal's structure and ground state.", "The gap in r²SCAN+rVV10 is typically 20 to 30% too narrow, by our tests.", "With spin–orbit coupling a gap in r²SCAN+rVV10 is usually too narrow, so it needn't be nearer the real one than the gap without."], "values": {"electron_mass_mₑ": 0.16, "electron_masses_by_direction_mₑ": {"in the ab plane": 0.15, "along c": 0.18}, "electron_density_of_states_mass_mₑ": 0.15, "effective_density_of_conduction_states_at_300_K_per_cm3": 1.5e+18, "conduction_bottom_at": "Γ", "distance_to_the_next_conduction_band_eV": 2.14, "hole_mass_mₑ": 0.91, "hole_masses_by_direction_mₑ": {"in the ab plane": 0.83, "along c": 1.1}, "hole_density_of_states_mass_mₑ": 1.8, "effective_density_of_valence_states_at_300_K_per_cm3": 5.9e+19, "valence_top_at": "Γ", "distance_to_the_next_valence_band_eV": 0.0}, "structure": {"cell": {"a": 6.044, "c": 11.96}, "sites": [["Mg", "4d", 0, 0.5, 0.25], ["Hg", "2a", 0, 0, 0], ["Cd", "2b", 0, 0, 0.5], ["Se", "8i", 0.2481, 0.2481, 0.3685]], "relaxed_in": "r²SCAN+rVV10", "starting_structure": "a calculated one from the Alexandria database"}, "ground_state": {"method": "r²SCAN+rVV10", "program": "dft", "energy_above_hull_meV_per_atom": 26, "magnetic_order": "none"}, "notes_on_the_results": {"notes": ["Two bands meet at the valence top."]}, "run_times": {"this_property": ["r²SCAN+rVV10 single point with band energies (8 atoms, 75 k-points, bands at 30 k-points): 28 s on 4 vCPUs (Intel Xeon).", "r²SCAN+rVV10 single point with band energies, 5 runs (8 atoms, 75 k-points): from 11 s (bands at 164 k-points) to 19 s (bands at 320 k-points) on 16 vCPUs (AMD EPYC), summing to 75 s.", "BoltzTraP2, band interpolation and Boltzmann transport (8 atoms, 4 bands, 611 irreducible k-points): 12 s on 4 vCPUs (Intel Xeon).", "Together these used 23 vCPU-minutes."]}}